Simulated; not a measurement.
{"step": "ZrF2* → ZrF* + F*", "face": "ZrSi₂(021)", "about": "Part of a network of reactions for the thermal atomic layer deposition of ZrSi2 on itself. The slab was cut from the crystal at rev-vdW-DF2's lattice (a = 3.698, b = 14.789, c = 3.674 Å), and is 8.9 Å thick, with its lowest 56% of atoms held and Si outermost. In rev-vdW-DF2 it had the lowest surface energy, by only 2.8%, of 36 endings of 9 low-index faces that aren't polar, each in its smallest cell, at chemical potentials midway between those of the film's equilibria with its two neighbouring solids. In rev-vdW-DF2's tests of this slab with Cl, CO and an adatom, a finer k-mesh than the energies' moved an energy of adsorption by up to 0.02 eV (1.3%), a wider cell (where the site was the same) by 0.03 eV (2.3%), and more held layers by 0.10 eV (7.1%), where the percentages are of those energies' mean size. By rev-vdW-DF2's static energies this ending would take up more Si even at the film's Si-poor limit, so a lone fragment here binds to a face that would probably be partly covered.", "method": "Plane-wave PAW DFT in our DFT code. rev-vdW-DF2 made the structures and vibrations, from starts that learned potentials proposed, and r²SCAN+rVV10, optB88-vdW and RPBE are single points on those structures. optB88-vdW is close kin to rev-vdW-DF2, so their agreement shows little, and RPBE has no dispersion, so it binds large fragments too weakly. A star marks what is adsorbed. Each fragment is alone in its cell on a clean face, where a film that grows is crowded and rough. Energies are electronic, with no zero-point energy unless they say so. The slab is Zr18Si36, with its lowest 30 atoms held, in a cell of 0.92 nm² by 25 Å, with a dipole correction. Its k-mesh is 2×2 shifted for structures and 3×3 for energies, which are extrapolated from a Gaussian smearing of 0.2 eV. Each energy had a search for lower electronic states. rev-vdW-DF2's also tested for a magnet, and the other methods have spin only where it found one. Wavenumbers are with the slab held still, so by the reduced mass the stretch of a bond to one of its atoms is too low, by up to about half where that atom is much the lighter. Reactants and products are each at their lowest found, and apart, from runs that aren't among those timed here. Atoms count as bonded within 1.22 times the sum of their covalent radii plus 0.1 Å, and hollows of different stacking aren't told apart.", "search": "The learned potential PET-MAD began 18 scans and 40 guesses with the bonds half made, and refined the lowest, which it also tried at 24 other places. Another learned potential climbed from 32 copies of the lowest tops. DFT tried 2 of the lowest paths, and a lower one may exist. Moves between sites and conformers are taken to be faster than the step. One calculator jumped between all these structures, which is the likely cause of any warning on its trajectory's energy.", "known_errors": ["Against 15 barriers of small molecules on Ru, Rh, Ir and NiAl, derived from measurements (three are those of functionals that match molecular beams, one of them RPBE), the mean absolute error was 0.41 eV (46% of the mean size) in rev-vdW-DF2, 0.50 (55%) in r²SCAN+rVV10, 0.35 (39%) in optB88-vdW and 0.16 (18%) in RPBE. On average rev-vdW-DF2 put the 7 from the gas 0.56 eV (77%) too low, the 5 splittings on the surface 0.29 eV (31%) too low and the 3 recombinations 0.28 eV (22%) too high. In rev-vdW-DF2, 29 differences between them of over 0.2 eV (0.87 on average) were 58% off, and 86% had the right sign. So rev-vdW-DF2 missed our pass mark (0.2 eV and 25%, with differences under 50% off and 85% right in sign). RPBE met it. Trends between faces are barely tested. No measured case had a halogen, a precursor or a large ligand, or was on Mo or a silicide.", "In all 26 whole reactions that were checked against tabulated enthalpies (of metal halides, carbonyls and RuO₄), all four methods put the way from the gaseous precursor to the film too far uphill, by a mean 1.6 to 1.9 eV a molecule (47% to 57% of the mean size). Their spread doesn't show this error, and how it's shared among the steps is unknown.", "A random 162 steps were searched again on PET-MAD alone, about three times as hard and from another seed. In rev-vdW-DF2 its top was over 0.1 eV lower (about 14% of a typical barrier) in 24, and that much higher in 11. Only 10 of the lower ones were converged saddles that lead to the products, and those were at most 0.5 eV lower.", "As a test of the program alone, VASP made r²SCAN+rVV10 single points on the same structures for 1099 steps of smaller fragments without spin. Its barriers differed from our DFT code's by a mean 0.004 eV (0.6% of their mean size), and by at most 0.03."], "outcome": "The top is a saddle that was converged on DFT's forces, with a negative curvature along its mode. DFT relaxations from its two sides gave the structures before and after it. Those could stop at 0.05 eV/Å, so either may be a shelf and no true minimum.", "top_above_the_reactants_eV": {"rev-vdW-DF2": 0.83, "r²SCAN+rVV10": 0.89, "optB88-vdW": 0.82, "RPBE": 0.68, "range": "0.21 eV, 26% of their mean size (0.07 eV without RPBE)"}, "reaction_energy_eV": {"rev-vdW-DF2": 0.24, "r²SCAN+rVV10": 0.23, "optB88-vdW": 0.26, "RPBE": 0.22, "range": "0.04 eV, 17% of their mean size (0.03 eV without RPBE)", "signs": "agree"}, "rates": {"about": "By transition-state theory, at kT/h over the highest in free energy of the top and the two sides, with no tunnelling, diffusion or count of equivalent paths. Where two fragments meet, a constant is per site, and is to be multiplied by both coverages. The adsorbate's atoms vibrate harmonically on a rigid slab, with imaginary modes and those under 50 cm⁻¹ raised to that, which understates the entropy of what is loosely bound.", "°C": [200, 300, 400], "forward": {"rev-vdW-DF2_zero_point_change_to_the_top_eV": -0.01, "rev-vdW-DF2_prefactor_over_the_top_at_300_°C_per_s": "4.9e+12", "log10_rate_constant_per_s": {"rev-vdW-DF2": [4.0, 5.5, 6.6], "r²SCAN+rVV10": [3.3, 5.0, 6.1], "optB88-vdW": [4.1, 5.6, 6.7], "RPBE": [5.6, 6.8, 7.7], "range": [2.3, 1.8, 1.6], "range_without_RPBE": [0.8, 0.6, 0.6]}}, "backward": {"rev-vdW-DF2_zero_point_change_to_the_top_eV": -0.01, "rev-vdW-DF2_prefactor_over_the_top_at_300_°C_per_s": "5.8e+12", "log10_rate_constant_per_s": {"rev-vdW-DF2": [6.7, 7.8, 8.5], "r²SCAN+rVV10": [5.8, 7.0, 7.9], "optB88-vdW": [6.9, 8.0, 8.7], "RPBE": [8.0, 8.8, 9.4], "range": [2.2, 1.8, 1.5], "range_without_RPBE": [1.1, 1.0, 0.8]}}}, "in_rev-vdW-DF2": {"apart": {"ZrF2*": "Zr to 3 Si and 3 Zr; F to 1 Zr", "ZrF*": "Zr to 4 Si and 2 Zr", "F*": "F to 1 Si and 1 Zr"}, "along_the_path": {"before": {"eV_against_the_top_on_the_structures_mesh": -0.65, "parting_Zr1–F3_Å": 1.92, "bonded": "Zr to 3 Si and 3 Zr"}, "top": {"eV_against_the_top_on_the_structures_mesh": 0.0, "parting_Zr1–F3_Å": 2.66, "bonded": "Zr to 4 Si and 2 Zr; F to 1 Si"}, "after": {"eV_against_the_top_on_the_structures_mesh": -0.17, "parting_Zr1–F3_Å": 3.77, "bonded": "Zr to 4 Si and 2 Zr; F to 1 Si"}}, "at_the_top": {"bonds_to_the_slab_Å": {"Zr1–Si(s)": [2.68, 2.69, 2.99, 3.03], "Zr1–Zr(s)": [3.18, 3.18], "F3–Si(s)": [1.71]}, "own_bonds_Å": {"Zr1–F2": 1.91, "Zr1–F3": 2.66}, "bader_charge_e": 0.13, "bader_charges_e": {"Zr1": 1.68, "F2": -0.67, "F3": -0.88}, "work_function_eV": {"clean": 4.95, "with_it": 5.51}, "d_band_centre_of_the_bonded_atoms_when_clean_eV": 1.31, "largest_move_of_a_slab_atom_Å": 0.29, "wavenumbers_cm-1": "85i 65 87 105 124 146 172 489 624", "structure_Å": "Zr1 0.00 0.00 0.96; F2 0.23 -0.15 2.85; F3 -2.09 1.41 1.81; Si(s) 0.47 -0.32 -1.98; Zr(s) -2.22 -0.81 -1.17; Zr(s) -0.09 2.36 -1.17; Si(s) 2.18 0.81 -0.38; Si(s) 0.07 -2.33 -0.38; Si(s) -2.42 1.63 0.15"}}, "run_times": ["a search for a fragment's poses with the learned potential PET-MAD (57 atoms): 305 s on 16 vCPUs (Intel Xeon).", "a search for a step's saddles with the learned potential PET-MAD (57 atoms): 242 s on 16 vCPUs (AMD EPYC).", "rev-vdW-DF2 search for a saddle and its ends in our DFT code, with the learned potential PET-MAD choosing the steps (57 atoms): 362 s on 16 vCPUs (Intel Xeon).", "rev-vdW-DF2 relaxation of a slab in our DFT code (54 atoms): 18 s on 16 vCPUs (AMD EPYC).", "rev-vdW-DF2 single point on a slab in our DFT code, with a search for lower electronic states, 3 runs (54 to 57 atoms): 11 to 156 s each on 16 vCPUs (AMD EPYC).", "r²SCAN+rVV10 single point on a slab in our DFT code, with a search for lower electronic states, 2 runs (54 to 57 atoms): 105 to 136 s each on 16 vCPUs (Intel Xeon).", "optB88-vdW single point on a slab in our DFT code, with a search for lower electronic states, 2 runs (54 to 57 atoms): 27 to 50 s each on 16 vCPUs (AMD EPYC, Intel Xeon).", "RPBE single point on a slab in our DFT code, with a search for lower electronic states, 2 runs (54 to 57 atoms): 16 to 18 s each on 16 vCPUs (AMD EPYC).", "searches for saddles and their ends with a learned potential, and not DFT (57 atoms): 22 s on one shared H100.", "rev-vdW-DF2 force constants of an adsorbate by finite differences in our DFT code (57 atoms): 147 s on 16 vCPUs (AMD EPYC)."]}